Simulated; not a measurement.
{"formula": "Ac2Al3Si", "space_group": "Pmm2", "property": "plasma frequency and Fermi velocity", "method": {"name": "r²SCAN", "program": "The DFT code and BoltzTraP2 26.3.1", "known_error": "In our tests on 28 metals, its plasma frequencies missed the measured ones by 13% in the median and were mostly too high, most of all in the magnets Fe and FeSn, at 1.7 and 2.6 times the measured."}, "notes": ["BoltzTraP2 interpolated the bands from 560 irreducible k-points. The sums over the Fermi surface are at 300 K, without spin–orbit coupling. The plasma frequency is Drude's, unscreened. All electrons are taken to have one mean free path λ, which isn't calculated. Correlations that make electrons heavier are left out."], "structure": {"cell": {"a": 4.407, "b": 4.746, "c": 7.622}, "sites": [["Ac", "1a", 0, 0, 0], ["Ac", "1c", 0.5, 0, 0.4877], ["Al", "1b", 0, 0.5, 0.3247], ["Al", "1b", 0, 0.5, 0.6637], ["Al", "1d", 0.5, 0.5, 0.8317], ["Si", "1d", 0.5, 0.5, 0.1592]], "relaxed_in": "r²SCAN", "starting_structure": "a calculated one from the Alexandria database"}, "values": {"plasma_frequency_eV": 3.18, "rms_fermi_velocity_1e5_m_per_s": 5.21, "resistivity_times_mean_free_path_1e-16_ohm_m2": 26.3, "lowest_plasma_frequency_eV": 2.8, "highest_plasma_frequency_eV": 3.63, "resistivity_times_mean_free_path_along_best_axis_1e-16_ohm_m2": 19.7, "resistivity_times_mean_free_path_along_worst_axis_1e-16_ohm_m2": 33.7}, "ground_state": {"method": "r²SCAN", "program": "dft", "energy_above_hull_meV_per_atom": 0, "magnetic_order": "none"}, "notes_on_the_results": {"notes": ["The plasma frequency is 3.63 eV along a, 3.07 along c and 2.80 along b, with a root mean square of 3.18. On their own k-mesh, these sums have 0.38 states per eV and atom at the Fermi level.", "The resistivity times λ is 19.7 × 10⁻¹⁶ Ω m² along a, 29.5 along c and 33.7 along b, with a harmonic mean of 26.3."]}, "run_times": {"this_property": ["r²SCAN single point with band energies (6 atoms, 280 k-points, bands at 92 k-points): 13 s on 4 vCPUs (AMD EPYC).", "r²SCAN single point with band energies, 4 runs (6 atoms, 280 k-points): from 11 s (bands at 320 k-points) to 31 s (bands at 560 k-points) on 16 vCPUs, summing to 87 s.", "BoltzTraP2, band interpolation and Boltzmann transport, 3 runs (6 atoms, 3 bands): from 3 s (92 irreducible k-points) to 5 s (560 irreducible k-points) on 4 vCPUs (AMD EPYC), summing to 11 s.", "Together these used 25 vCPU-minutes."]}}